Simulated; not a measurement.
{"material": "amorphous Zr₅₆Hf₃₇La₇ oxynitride with 35% N", "family": "amorphous high-κ oxides", "design": {"base": "Zr", "second": "Hf", "second_percent": 37, "third": "La", "third_percent": 7, "fourth": null, "fourth_percent": 0, "nitrogen": 35}, "nominal_atomic_percent": {"Hf": 13.85, "La": 2.62, "N": 21.9, "O": 40.68, "Zr": 20.96}, "method": "The learned potential PET-MAD-S 1.6 cooled 6 melts of about 98 atoms (starting temperature 4500 K) at 98 to 99 K/ps, with its pressure corrected to DFT's, to 45% of their starting temperature, and then to 300 K in a few ps. r²SCAN+rVV10 then relaxed each glass's atoms and volume at 0 K. Springs kept the hot anions from pairing. So fast a quench leaves more disorder than a real glass has, and the composition may really crystallise or unmix. VASP then calculated the cells in r²SCAN+rVV10 at one k-point, without spin. A cell counts as relaxed if no force is over 0.15 eV/Å. A learned potential proposes how the ions follow a strain or a field, and directions in which it slides are pinned. That can leave one cell's modulus a fifth too high. The moduli are Voigt's averages, an upper bound. Neighbours are counted within 1.32 times the cation's usual distance to its three nearest anions, and their means are over the cations. The mean bond length averages each kind of bond's median. The formation energy is from the elements' crystals and molecules, whose runs had their own cutoff and k-meshes, with no correction. The electrons' responses are plain r²SCAN's. The spectrum is of independent electrons on a finer mesh, with the empty bands raised by HSE06's shift. Tauc's line is fitted where α is 30,000 to 200,000 per cm, and no gap is given where it ends well below the cells' lowest transitions. The index is at 633 nm, from ε∞ in a finite field, with that spectrum's dispersion.", "check_against_measurements": {"summary": "Against measurements on dense films and bulk glasses of oxides and oxynitrides, this method's mean error, and its root-mean-square error in a change, were: density 1% low and 5% (45 cases); Young's modulus 18% low and 21% (29 cases); index 1% high and 3% (34 cases); dielectric constant κ 3% low and 37% (76 cases); Tauc gap 13% low and 23% (31 cases, and 1 with no value). Over amorphous materials of all sorts, they were 1% high and 2% for 50 bond lengths, and 1% high and 13% for 53 coordination numbers. No formation energy or thermal conductivity was compared.", "properties": {"density": {"bar": "met", "least_change_taken_as_resolved": "12%"}, "Young's modulus": {"bar": "missed, with an error in a change of 21% (23% among films), against a bar of 11% and 64% for predicting no change", "least_change_taken_as_resolved": "26%"}, "refractive index": {"bar": "missed, with an error in a change of 4.1% among films, against a bar of 3.5% and 19% for predicting no change", "least_change_taken_as_resolved": "7%"}, "dielectric constant κ": {"bar": "missed, with an error in a change of 37% (45% among films), against a bar of 15% and 90% for predicting no change", "least_change_taken_as_resolved": "57%"}, "Tauc gap": {"bar": "missed, with an error in a change of 23%, against a bar of 9% and 39% for predicting no change", "least_change_taken_as_resolved": "26%"}, "mean bond length": {"bar": "missed, with an error in a change of 2.7% among films, against a bar of 2% and 22% for predicting no change", "least_change_taken_as_resolved": "4%"}, "mean coordination number": {"bar": "missed, with an error in a change of 13% (15% among films), against a bar of 10% and 69% for predicting no change", "least_change_taken_as_resolved": "17%"}}}, "known_limit": "In the comparison with measurements, five of nine films with much La or Zr had a calculated κ of 1.6 to 1.8 times the measured one, though two of LaLuO₃ had a third too little. So a rise in κ that comes from adding either may not be real.", "density_g_per_cm3": {"mean": 7.102, "standard_error": 0.078, "cells": 6}, "youngs_modulus_gpa": {"mean": 139.28, "standard_error": 4.638, "cells": 6}, "refractive_index": {"mean": 2.411, "standard_error": 0.02, "cells": 4}, "static_dielectric_constant": {"mean": 25.106, "standard_error": 0.291, "cells": 4}, "tauc_gap_ev": {"mean": 3.41, "standard_error": 0.067, "cells": 4}, "mean_coordination": {"mean": 6.032, "standard_error": 0.072, "cells": 6}, "mean_bond_length_angstrom": {"mean": 2.17, "standard_error": 0.005, "cells": 6}, "formation_energy_ev_per_atom": {"mean": -2.944, "standard_error": 0.01, "cells": 6}, "reuss_lower_bound_on_youngs_modulus_gpa": 118.362, "neighbours": {"Hf": {"N": {"number": 2.341, "median_distance_angstrom": 2.13}, "O": {"number": 3.561, "median_distance_angstrom": 2.119}}, "La": {"N": {"number": 1.8, "median_distance_angstrom": 2.596}, "O": {"number": 5.267, "median_distance_angstrom": 2.508}}, "N": {"Hf": {"number": 1.488, "median_distance_angstrom": 2.13}, "La": {"number": 0.209, "median_distance_angstrom": 2.596}, "Zr": {"number": 2.217, "median_distance_angstrom": 2.147}}, "O": {"Hf": {"number": 1.222, "median_distance_angstrom": 2.119}, "La": {"number": 0.331, "median_distance_angstrom": 2.508}, "Zr": {"number": 1.887, "median_distance_angstrom": 2.15}}, "Zr": {"N": {"number": 2.325, "median_distance_angstrom": 2.147}, "O": {"number": 3.667, "median_distance_angstrom": 2.15}}}, "spectrum": {"note": "Near and below the gap it includes the defect states that so fast a quench leaves.", "photon_energy_ev": [2.4, 2.9, 3.4, 3.9, 4.4, 4.9, 5.4, 5.9, 6.4], "epsilon_2": [0.0, 0.001, 0.047, 0.57, 2.031, 3.364, 4.592, 5.281, 5.643]}, "notes_on_the_results": {"remarks": ["HSE06's highest filled and lowest empty levels at Γ, which may be a defect's, lie 3.40, 3.51, 3.64, 2.91 eV apart in the cells. It puts the six levels on each side of the gap 0.83 eV further apart, on average, than r²SCAN does.", "Tauc's line is fitted to the cells' mean r²SCAN spectrum of independent electrons, raised by that much, where α is 30,000 to 200,000 cm⁻¹. α first reaches 10,000 cm⁻¹ at 3.60 eV and 100,000 cm⁻¹ at 4.20 eV.", "The cells' own indices are 2.444, 2.403, 2.358, 2.439, and those cells' mean density is 7.064 g/cm³."]}, "run_times": ["melt and quench on the learned potential PET-MAD-S 1.6 (with VASP's single points, to correct its pressure), 6 runs (96 to 99 atoms): 3,620 to 8,509 s each on 4 vCPUs (AMD EPYC, Intel Xeon).", "r²SCAN+rVV10 relaxation in VASP, 6 runs (96 to 99 atoms): 301 to 4,783 s each on 16 vCPUs (AMD EPYC, Intel Xeon).", "r²SCAN response to a field in VASP, 4 runs (96 to 99 atoms): 1,646 to 3,943 s each on 16 vCPUs (AMD EPYC, Intel Xeon).", "r²SCAN+rVV10 force constants in VASP, 4 runs (96 to 99 atoms): 591 to 990 s each on 16 vCPUs (AMD EPYC, Intel Xeon).", "r²SCAN+rVV10 elastic constants in VASP, 6 runs (96 to 99 atoms): 1,003 to 2,867 s each on 16 vCPUs (AMD EPYC, Intel Xeon).", "HSE06 levels in VASP, 4 runs (96 to 99 atoms): 222 to 506 s each on 16 vCPUs (AMD EPYC, Intel Xeon).", "r²SCAN optical spectrum in VASP, 4 runs (96 to 99 atoms): 1,164 to 1,830 s each on 16 vCPUs (AMD EPYC, Intel Xeon)."]}